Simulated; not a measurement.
{"formula": "Ba2PuTiO6", "space_group": "Fm-3m", "property": "relaxed structure and formation energy", "method": {"name": "r²SCAN+U (U = 1 eV on Pu and 1.4 eV on Ti)", "program": "dft", "known_error": "On 18 oxides and halides of Np and Pu in our tests, each left out of the fit of its elements' energies, it missed measured formation enthalpies by 0.04 eV per atom on average, but, partly against estimated enthalpies, it put some halides 0.05 to 0.27 too low."}, "notes": ["A learned potential took the relaxation's first steps, and DFT finished it. No distortion of lower symmetry was looked for, except any that an order of spins or orbitals brings, so the crystal may be unstable against one.", "The values with spin–orbit coupling rest on a further run, with no atom moved and the spins started along c. All the others leave it out.", "The hull is built from a list of measured and predicted phases of these elements, in the same method. Most of those were relaxed by a learned potential and then loosely by DFT, which in a few left the potential's cell as it was.", "The energies of the metals with a U, and of O₂, F₂ and Cl₂, each have a shift that is fitted to measured formation enthalpies.", "The density takes Pu's mass number as 244.", "The formation energy is relative to bcc Ba, Pu's fitted energy, Ti's fitted energy and O₂'s fitted energy.", "Our list of phases has no other structure of this formula, so none was compared.", "The relaxed crystal is itself among the listed phases, one from the Materials Project.", "The moments on plutonium are the spins alone, without the orbital moment, which opposes the spin and is usually as large or larger. The real moments on plutonium, and their order, may be quite different, or they may vanish.", "Plutonium has no stable isotope, so this crystal is radioactive.", "The formation energy isn't corrected for spin–orbit coupling.", "In our tests on NpO₂ and PuO₂, the gap in r²SCAN+U was 0.9 to 1.4 eV too narrow (against the measured gaps in McCleskey et al., J. Appl. Phys. 113, 013515, 2013).", "With spin–orbit coupling a gap in r²SCAN+U is usually too narrow, so it needn't be nearer the real one than the gap without.", "r²SCAN+U can choose the wrong magnetic order, or give one to a crystal that really has none."], "caution": "Some of these results are doubtful; see the notes after them.", "structure": {"cell": {"a": 8.395}, "sites": [["Ba", "8c", 0.25, 0.25, 0.25], ["Pu", "4a", 0, 0, 0], ["Ti", "4b", 0.5, 0.5, 0.5], ["O", "24e", 0.264, 0, 0]], "relaxed_in": "r²SCAN+U (U = 1 eV on Pu and 1.4 eV on Ti)", "before_relaxation": {"source": "a calculated one from the Open Quantum Materials Database", "space_group": "Fm-3m", "cell": {"a": 8.412}, "sites": [["Ba", "8c", 0.25, 0.25, 0.25], ["Pu", "4a", 0, 0, 0], ["Ti", "4b", 0.5, 0.5, 0.5], ["O", "24e", 0.2639, 0, 0]]}}, "values": {"formation_energy_eV_per_atom": -3.384, "energy_above_hull_meV_per_atom": 12, "band_gap_eV": 1.74, "gap_is_direct": false, "least_direct_gap_eV": 1.82, "density_g_per_cm3": 7.44, "volume_Å3_per_atom": 14.79, "magnetic_order": "ferromagnetic", "kind_of_order_is_decided_in_this_method": false, "net_moment_μB_per_formula_unit": 4.0, "band_gap_with_spin_orbit_eV": 1.49, "dimensions_of_bonding": 3, "is_polar": false, "nearest_neighbours_Å": {"Ti–O": 1.98, "Pu–O": 2.22, "Ba–O": 2.97}, "neighbours": {"Ba": "12 O at 2.97 Å [BaO₁₂ cuboctahedron]", "Pu": "6 O at 2.22 Å [PuO₆ octahedron]", "Ti": "6 O at 1.98 Å [TiO₆ octahedron]", "O": "1 Ti at 1.98 Å, 1 Pu at 2.22 Å and 4 Ba at 2.97 Å"}, "shortest_distances_of_other_pairs_Å": {"Ba–Pu": 3.64, "Ba–Ti": 3.64}, "lowest_mixture_of_other_formulas": [{"formula": "BaPuO3", "space_group": "Pnma", "share_of_atoms": 0.5, "formation_energy_eV_per_atom": -3.381, "structure_is_from": "the Materials Project"}, {"formula": "BaTiO3", "space_group": "R3m", "share_of_atoms": 0.5, "formation_energy_eV_per_atom": -3.412, "structure_is_from": "the Materials Project"}], "energy_above_that_mixture_meV_per_atom": 12}, "notes_on_the_results": {"notes": ["Another state ties with parallel spins, which are shown by convention.", "The lowest orders that were compared lie within 1 meV per magnetic atom of each other, so in this method the crystal would order only below about 10 K, if at all, unless other pairs of spins couple more strongly.", "Through its 12 O, Ba shares faces with 6 Ba, 4 Pu and 4 Ti, and corners with 12 Ba. Through its 6 O, Pu shares faces with 8 Ba, and corners with 6 Ti. Through its 6 O, Ti shares faces with 8 Ba, and corners with 6 Pu.", "The magnetic order is undecided, since the lowest states are too close to rank with confidence.", "The gap depends on the order: in r²SCAN+U and on the same k-points, another state, with opposed spins and no net moment, has a gap that is 0.17 eV wider.", "An order of the f orbitals strains the crystal by up to 0.5% and shifts atoms by up to 0.02 Å, which is averaged out in the structure that is given.", "Occupations of the f and d shells' natural orbitals, out of 1 for each spin, with U = 1 eV on Pu and 1.4 eV on Ti: Pu, majority 0.99 × 4, 0.16 × 2, 0.13 and minority 0.12 × 2, 0.11, 0.05 × 3, 0.00; Ti, majority 0.30 × 2, 0.17 × 3 and minority 0.30 × 2, 0.16 × 3. These 5f orbitals are found without spin–orbit coupling, which would mix them, so the real states are combinations of them.", "The electrons with a U may settle in several states, and this is the lowest that a search found in this cell. The orbitals with a U have less symmetry than the starting structure, and the atoms were free to follow.", "The band gap is indirect, from Γ to L. Both edges of the gap belong to the majority spin. The least direct gap within one spin lies at L."]}, "run_times": {"relaxation_and_ground_state": ["The learned potential PET-OMat, first guess at the structure, which DFT may not use (10 atoms): 14 s on 4 vCPUs (Intel Xeon).", "r²SCAN+U single point, 11 runs (spin-polarised): from 13 s (10 atoms, 4×4×4 k-mesh) to 65 s (20 atoms, 32 k-points, light settings) on 4 vCPUs (Intel Xeon), summing to 5.4 min.", "r²SCAN+U single point (40 atoms, 16 k-points, spin-polarised, light settings): 32 s on 16 vCPUs (Intel Xeon).", "r²SCAN+U search for the lowest filling of the orbitals, 3 runs (10 atoms, 16 k-points, spin-polarised, light settings): 10 s to 2.1 min each on 4 vCPUs (Intel Xeon), summing to 3.0 min.", "r²SCAN+U relaxation, 3 runs (10 atoms, 4×4×4 k-mesh, spin-polarised): from 91 s (4 steps) to 5.0 min (9 steps) on 4 vCPUs (Intel Xeon), summing to 8.1 min.", "r²SCAN+U relaxation, 3 runs (spin-polarised, 2 steps): from 29 s (10 atoms, 320 k-points) to 3.7 min (20 atoms, 200 k-points) on 16 vCPUs (Intel Xeon), summing to 4.8 min.", "r²SCAN+U single point with band energies, 2 runs (10 atoms, 400 k-points, spin-polarised): 25 s (bands at 60 k-points) and 34 s (bands at 45 k-points) on 16 vCPUs (Intel Xeon).", "r²SCAN+U single point with band energies, 2 runs (10 atoms, bands at 11 k-points, spin-polarised): 23 s (50 k-points) and 66 s (400 k-points) on 4 vCPUs (Intel Xeon).", "r²SCAN+U+SOC single point with band energies (10 atoms, 50 k-points, bands at 11 k-points): 3.4 min on 4 vCPUs (Intel Xeon).", "r²SCAN+U+SOC single point with band energies (10 atoms, 50 k-points, with a search for the band edges over many further k-points): 2.2 min on 16 vCPUs (Intel Xeon).", "Together these used 3.7 vCPU-hours."]}}